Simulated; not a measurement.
{"formula": "Rb4Zn7As7", "space_group": "Cmcm", "property": "electric field gradients and quadrupole couplings", "method": {"name": "r²SCAN+rVV10", "program": "dft", "known_error": "In our tests on 74 crystals, 83 quadrupole couplings of various elements lay typically 10% from the measured ones, and within 25% four times in five, though small ones can be far off."}, "notes": ["The gradients are for atoms at rest. Vzz is the tensor's principal value of largest size. A coupling is the size of eQVzz/h, for the isotope's tabulated quadrupole moment Q (Stone, IAEA, INDC(NDS)-0833, 2021). A site's number counts its element's sites in the structure's order."], "caution": "Some of these results are doubtful; see the notes after them.", "structure": {"cell": {"a": 4.074, "b": 24.891, "c": 17.58}, "sites": [["Rb", "4a", 0, 0, 0], ["Rb", "4c", 0, 0.2806, 0.25], ["Rb", "8f", 0, 0.1374, 0.1168], ["Zn", "4c", 0, 0.9873, 0.25], ["Zn", "8f", 0, 0.1519, 0.5999], ["Zn", "8f", 0, 0.2817, 0.034], ["Zn", "8f", 0, 0.4247, 0.1644], ["As", "4c", 0, 0.8879, 0.25], ["As", "8f", 0, 0.2528, 0.6048], ["As", "8f", 0, 0.3873, 0.0373], ["As", "8f", 0, 0.4728, 0.679]], "relaxed_in": "r²SCAN+rVV10", "starting_structure": "a measured one from the Crystallography Open Database"}, "values": {"sites": {"Rb1": {"Vzz_1e21_V_per_m2": -4.22, "asymmetry": 0.61, "isotope": "87Rb", "quadrupole_coupling_size_MHz": 13.6, "highest_NQR_line_MHz": 7.22}, "Rb2": {"Vzz_1e21_V_per_m2": 3.92, "asymmetry": 0.55, "isotope": "87Rb", "quadrupole_coupling_size_MHz": 12.7, "highest_NQR_line_MHz": 6.64}, "Rb3": {"Vzz_1e21_V_per_m2": 3.47, "asymmetry": 0.81, "isotope": "87Rb", "quadrupole_coupling_size_MHz": 11.2, "highest_NQR_line_MHz": 6.19}, "Zn1": {"Vzz_1e21_V_per_m2": -1.95, "asymmetry": 0.76, "isotope": "67Zn", "quadrupole_coupling_size_MHz": 5.75, "highest_NQR_line_MHz": 1.58}, "Zn2": {"Vzz_1e21_V_per_m2": 5.94, "asymmetry": 0.21, "isotope": "67Zn", "quadrupole_coupling_size_MHz": 17.5, "highest_NQR_line_MHz": 5.21}, "Zn3": {"Vzz_1e21_V_per_m2": 1.42, "asymmetry": 0.93, "isotope": "67Zn", "quadrupole_coupling_size_MHz": 4.18, "highest_NQR_line_MHz": 1.12}, "Zn4": {"Vzz_1e21_V_per_m2": -5.17, "asymmetry": 0.59, "isotope": "67Zn", "quadrupole_coupling_size_MHz": 15.3, "highest_NQR_line_MHz": 4.32}, "As1": {"Vzz_1e21_V_per_m2": -3.66, "asymmetry": 0.58, "Vzz_axis": "along b (towards a neighbouring Zn)", "isotope": "75As", "quadrupole_coupling_size_MHz": 27.5, "highest_NQR_line_MHz": 14.5}, "As2": {"Vzz_1e21_V_per_m2": 5.21, "asymmetry": 0.31, "Vzz_axis": "along a", "isotope": "75As", "quadrupole_coupling_size_MHz": 39.2, "highest_NQR_line_MHz": 19.9}, "As3": {"Vzz_1e21_V_per_m2": -3.62, "asymmetry": 0.42, "Vzz_axis": "at 80° to its shortest bond (to Zn)", "isotope": "75As", "quadrupole_coupling_size_MHz": 27.2, "highest_NQR_line_MHz": 14.0}, "As4": {"Vzz_1e21_V_per_m2": 18.6, "asymmetry": 0.97, "Vzz_axis": "towards a neighbouring As", "isotope": "75As", "quadrupole_coupling_size_MHz": 140, "highest_NQR_line_MHz": 80.0}}}, "ground_state": {"method": "r²SCAN+rVV10", "program": "dft", "energy_above_hull_meV_per_atom": 12, "magnetic_order": "none"}, "notes_on_the_results": {"notes": ["At As1, a coarser mesh of k-points changes the gradient by 7%.", "At As2, a coarser mesh of k-points changes the gradient by 13%.", "By Löwdin's projections, As1's p orbital along the axis of Vzz holds 1.55 electrons, and the two across it 1.56 each on average; As2's p orbital along the axis of Vzz holds 1.48 electrons, and the two across it 1.58 each on average; As4's p orbital along the axis of Vzz holds 1.05 electrons, and the two across it 1.52 each on average. These counts move charge from anions to cations, so they compare only between sites with like neighbours, and to about 0.03 electron. In our tests such counts followed large changes of a gradient, but not always those of about 10%.", "At Rb1, Rb2, Rb3, Zn1, Zn2, Zn3 and Zn4, a coarser mesh of k-points may change the gradient by up to a quarter, or by 0.04 × 10²¹ V/m² where it is small.", "Where the asymmetry is near 1, Vzz's sign and axis say little."]}, "run_times": {"this_property": ["r²SCAN+rVV10 single point with electric field gradients, 2 runs (36 atoms): 60 s (80 k-points) and 68 s (160 k-points) on 16 vCPUs (Intel Xeon).", "r²SCAN+rVV10 single point (36 atoms, 135 k-points): 83 s on 16 vCPUs (AMD EPYC).", "Together these used 56 vCPU-minutes."]}}